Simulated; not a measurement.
{"formula": "Sc5Pd4Sn", "space_group": "P4/mmm", "property": "Bader charges", "method": {"name": "r²SCAN, with Bader's analysis of the density", "program": "our DFT code", "known_error": "In our tests on over 100 crystals, our DFT code's and VASP's mean charges of an element differed by 0.01 e in the median, and by about 0.3 e at most, in perchlorates, where our DFT code's match a calculation with all the electrons."}, "notes": ["Sites are numbered by element in the order of the structure's list, and are given only where an element's atoms differ by 0.05 e or more.", "A Bader charge is not an oxidation state: in a salt it's usually smaller, and in an alloy it also counts how the atoms share the space.", "Our own script averages the atoms' charges, and gives any maximum of the density on a bond between two like atoms of a non-metal or metalloid to those atoms.", "Electrons between the atoms, as in an electride, count as an atom's unless the density has a maximum there.", "The values leave out spin–orbit coupling."], "values": {"mean_charges_e": {"Sc": 1.55, "Pd": -1.63, "Sn": -1.25}, "charges_of_unlike_sites_e": {"Sc1": 1.6, "Sc2": 1.6, "Sc3": 1.48, "Pd1": -1.6, "Pd2": -1.65}, "mean_basin_volumes_Å3": {"Sc": 11.3, "Pd": 25.1, "Sn": 31.4}}, "structure": {"cell": {"a": 3.295, "c": 17.355}, "sites": [["Sc", "1a", 0, 0, 0], ["Sc", "2g", 0, 0, 0.1895], ["Sc", "2g", 0, 0, 0.3789], ["Pd", "2h", 0.5, 0.5, 0.0935], ["Pd", "2h", 0.5, 0.5, 0.2826], ["Sn", "1d", 0.5, 0.5, 0.5]], "relaxed_in": "r²SCAN", "starting_structure": "a calculated one from the Alexandria database"}, "ground_state": {"method": "r²SCAN", "program": "our DFT code", "energy_above_hull_meV_per_atom": 44, "magnetic_order": "none"}, "run_times": {"this_property": ["Our DFT code, r²SCAN single point with Bader charges (10 atoms, 484 k-points): 20 s on 4 vCPUs (AMD EPYC)."]}}